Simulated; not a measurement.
{"formula": "K3CuO3", "space_group": "P-1", "property": "spin–orbit splittings at the band edges", "method": {"name": "r²SCAN with spin–orbit coupling", "program": "dft", "known_error": "In our tests on 11 semiconductors with no atom heavier than tellurium, r²SCAN's split-off energies were typically 5% under the measured ones (in Carrier and Wei, arXiv:cond-mat/0403409), while its gaps are usually too narrow, and its spin splittings have had only one test against measurement (Sakano et al., arXiv:1205.3005)."}, "notes": ["The bands, and so the gap, were made self-consistent with spin–orbit coupling, with no atom moved.", "The crystal has an inversion, which with time reversal keeps every level twofold, so no band's spins are split.", "Coordinates of k are in the reciprocal axes of the conventional cell.", "The remaining notes are on the crystal's structure and ground state.", "In our tests on oxides and fluorides of Cu or Ag that is beyond divalent, the gap in r²SCAN was typically 45 to 65% narrower than HSE06's, which may itself be too wide."], "structure": {"cell": {"a": 6.005, "b": 6.676, "c": 6.581, "alpha": 79.61, "beta": 66.51, "gamma": 89.03}, "sites": [["K", "2i", 0.1995, 0.1559, 0.4693], ["K", "2i", 0.1947, 0.5579, 0.0944], ["K", "2i", 0.2626, 0.0817, 0.9481], ["Cu", "2i", 0.3372, 0.6608, 0.5137], ["O", "2i", 0.1291, 0.7808, 0.7429], ["O", "2i", 0.274, 0.8307, 0.2959], ["O", "2i", 0.4391, 0.4716, 0.7018]], "relaxed_in": "r²SCAN", "starting_structure": "a guess, made by putting other elements into another crystal's structure, and relaxing or resizing it with learned potentials"}, "values": {"r²SCAN_gap_without_the_coupling_eV": 1.49, "r²SCAN_gap_with_the_coupling_eV": 1.49, "valence_top_at": "Γ", "conduction_bottom_at": "zone-boundary point k = (0.5, 0.5, 0.5)", "valence_spin_splitting_meV": 0, "valence_spin_splitting_coefficient_α_eV_Å": 0, "conduction_spin_splitting_meV": 0, "conduction_spin_splitting_coefficient_α_eV_Å": 0}, "ground_state": {"method": "r²SCAN", "program": "dft", "energy_above_hull_meV_per_atom": 0, "magnetic_order": "none"}, "notes_on_the_results": {"notes": ["Without the coupling, neither edge is a threefold level that lies clear of the other bands, so no split-off energy is given."]}, "run_times": {"this_property": ["r²SCAN+SOC single point with band energies (14 atoms, 48 k-points, with a search for the band edges over many further k-points): 27 s on 16 vCPUs (Intel Xeon)."]}}